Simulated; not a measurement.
{"subject": "Diffusion of O as an interstitial, at charge 0, along the Σ3 (111)[1-10] symmetric tilt boundary of Si (diamond)", "series": ["Interstitials diffusing along the Σ3 (111)[1-10] symmetric tilt boundary of Si (diamond), in which the moving element or its charge changes", "Diffusion of O as an interstitial, at charge 0, along grain boundaries of Si (diamond), in which the boundary changes"], "method": "Plane-wave PAW r²SCAN, at a cutoff of 540 eV, with no spin–orbit coupling, zero-point energy, tunnelling or entropy. The periodic cell has 180 sites and one defect, 11.5 Å from its images. Its size is fixed, as are the atoms at its second boundary, 15.7 Å away. The perfect crystal's cell has 216 sites, and meshes that are about as dense. A learned potential proposed the defect's forms and the hops between them, some of several atoms at once, within about 4.5 Å of the boundary. An optimiser of ours then relaxed on r²SCAN's forces the forms that might be lowest, and the forms and saddles of the lowest routes, aiming at 0.03 eV/Å, on 4 k-points and with a Gaussian smearing of 0.01 eV. Those runs had no spin. Hops in which atoms pass from site to site in a ring round the cell were left out. Each relaxed hop was traced from end to end, in steps that move no atom by more than about 0.7 Å, so a short one may have no points but its ends and its top. No frequencies were calculated. Each energy is a single point on 4 k-points, with a search for lower electronic states, extrapolated from a smearing of 0.01 eV. In the hybrids that search is the program's lighter one. The other methods are such single points on r²SCAN's deciding structures, on 4 k-points, scaled to their own volume of Si: HSE06 (510 eV, lengths × 0.999), DD-PBE0 (510 eV, lengths × 1.0024) and PBEsol (510 eV, lengths × 0.9978). Lengths, charges and moments are r²SCAN's. DD-PBE0 is a dielectric-dependent hybrid, whose share of exact exchange, 0.085, is one over r²SCAN's electronic permittivity of the host. Levels are means over the k-points, counted from the perfect crystal's valence edge. One with little share near the defect is the host's. A route is a chain of hops that carries O on without end, at least partly along the named direction, and its migration barrier is its highest point over that defect's lowest form. Each migration barrier counts from the lowest state in its own cell, so where the boundary binds the mover it can have a higher one than the crystal and still carry more.", "known_errors": "In random cases with a gap, a second search, twice as hard and on another potential, changed the easiest direction's value by 0.14 eV on average (10% of the mean value), and by over 0.1 eV in 2 of 12, and the other direction's by 0.05 eV on average (3% of the mean value), and by over 0.1 eV in 1 of 10. In tests, mostly of metals' grain boundaries, a new search in a cell of about twice the area changed the easiest direction's value by 0.15 eV on average (8% of the mean value), and by over 0.1 eV in 7 of 12, and the other direction's by 0.13 eV on average (6% of the mean value), and by over 0.1 eV in 3 of 11. One ordered boundary or interface at 0 K isn't a real one, which is more disordered and has many routes.", "lab_check": "Too few measurements could be compared to pass or fail our migration barriers in semiconductors. The mean error of r²SCAN was 1.39 eV for 5 activation energies of guests in polycrystalline Si, two of them of one guest (51% of their size, with 4 of ours too low). A dopant's measured one includes the cost of forming the defect that carries it, which a migration barrier doesn't. Counted instead from the dopant on its site, as we did only afterwards, As's two values are 30 and 33% too low.", "clean_boundary": {"method": "r²SCAN", "crystal": "diamond", "sigma": 3, "disorientation_deg": 60.0, "energy_J_m2": 0.018, "excess_volume_A": 0.02, "roomiest_hole_radius_A": 2.52, "roomiest_hole_radius_in_the_bulk_A": 2.36, "repeat_in_coincidence_cells": 1, "found_by": "A search of 1,403 trials on interatomic potentials, ranked by the learned PET-MAD, varied the grains' slide, the boundary's number of atoms and its repeat, at the crystal's composition. r²SCAN relaxed the lowest candidates, and this is the lowest of those that ended soundly, or the simplest that ties with it."}, "gap_of_the_perfect_crystal_eV": {"r²SCAN": 0.77, "HSE06": 1.14, "DD-PBE0": 0.99, "PBEsol": 0.47}, "in_the_perfect_crystal": [{"defect": "O as an interstitial", "searched": {"PET-MAD": {"starts": 53, "forms": 3, "paths": 17}, "r²SCAN": {"forms": 1, "further_tops_looked_at": 1}}, "forms": [{"form": "A", "O": {"neighbours_A": {"Si": [1.61, 1.61]}, "next_atom_beyond_those_A": 3.01, "Voronoi_volume_A3": 18.9, "Bader_charge_e": -1.73}, "levels": {"r²SCAN": {"highest_filled": {"eV": -0.15, "share_near_the_defect": 0.03}, "lowest_empty": {"eV": 0.96, "share_near_the_defect": 0.04}}, "HSE06": {"highest_filled": {"eV": -0.15, "share_near_the_defect": 0.03}, "lowest_empty": {"eV": 1.33, "share_near_the_defect": 0.04}}}, "over_the_lowest_form_eV": {"r²SCAN": 0.0}}], "main_hops": [], "lowest_route_in_any_direction": "None was finished."}], "at_the_boundary": [{"defect": "O as an interstitial", "searched": {"PET-MAD": {"starts": 79, "forms": 9, "paths": 35}, "r²SCAN": {"forms": 4, "paths": 5, "further_tops_looked_at": 24}}, "forms": [{"form": "A", "O": {"height_A": 0.0, "neighbours_A": {"Si": [1.61, 1.61]}, "next_atom_beyond_those_A": 3.08, "Voronoi_volume_A3": 19.3, "Bader_charge_e": -1.73}, "levels": {"r²SCAN": {"highest_filled": {"eV": -0.22, "share_near_the_defect": 0.03}, "lowest_empty": {"eV": 0.98, "share_near_the_defect": 0.07}}, "HSE06": {"highest_filled": {"eV": -0.22, "share_near_the_defect": 0.03}, "lowest_empty": {"eV": 1.35, "share_near_the_defect": 0.07}}}, "over_the_lowest_form_eV": {"r²SCAN": 0.0}}, {"form": "B", "O": {"height_A": 3.15, "neighbours_A": {"Si": [1.61, 1.61]}, "next_atom_beyond_those_A": 3.08, "Voronoi_volume_A3": 19.1, "Bader_charge_e": -1.73}, "levels": {"r²SCAN": {"highest_filled": {"eV": -0.22, "share_near_the_defect": 0.04}, "lowest_empty": {"eV": 0.99, "share_near_the_defect": 0.05}}}, "over_the_lowest_form_eV": {"r²SCAN": 0.08}}, {"form": "C", "O": {"height_A": 4.72, "neighbours_A": {"Si": [1.62, 1.62]}, "next_atom_beyond_those_A": 2.87, "Voronoi_volume_A3": 17.9}, "levels": {"r²SCAN": {"highest_filled": {"eV": -0.21, "share_near_the_defect": 0.03}, "lowest_empty": {"eV": 1.01, "share_near_the_defect": 0.03}}}, "over_the_lowest_form_eV": {"r²SCAN": 0.12}}], "main_hops": [{"hop": 1, "between_forms": ["C", "C"], "atoms_that_move_A": [["O", 0.94]], "O_at_the_top": {"height_A": 5.07, "neighbours_A": {"Si": [1.61, 1.62]}, "next_atom_beyond_those_A": 2.91, "Voronoi_volume_A3": 18.2}, "levels": {"r²SCAN": {"highest_filled": {"eV": -0.21, "share_near_the_defect": 0.05}, "lowest_empty": {"eV": 1.01, "share_near_the_defect": 0.04}}}, "top_over_its_two_ends_eV": {"r²SCAN": [0.02, 0.02]}, "top_over_the_lowest_form_eV": {"r²SCAN": 0.14}}, {"hop": 2, "between_forms": ["C", "C"], "atoms_that_move_A": [["O", 2.43]], "O_at_the_top": {"height_A": 4.35, "neighbours_A": {"Si": [1.71, 1.87, 1.87]}, "next_atom_beyond_those_A": 3.11, "Voronoi_volume_A3": 14.9, "Bader_charge_e": -1.84, "moment_muB": -0.0}, "levels": {"r²SCAN": {"highest_filled": {"eV": 0.2, "share_near_the_defect": 0.65}, "lowest_empty": {"eV": 0.85, "share_near_the_defect": 0.48}}, "HSE06": {"highest_filled": {"eV": 0.34, "share_near_the_defect": 0.67}, "lowest_empty": {"eV": 1.19, "share_near_the_defect": 0.48}}}, "top_over_its_two_ends_eV": {"r²SCAN": [2.28, 2.28]}, "top_over_the_lowest_form_eV": {"r²SCAN": 2.4}}, {"hop": 3, "between_forms": ["C", "C"], "atoms_that_move_A": [["O", 2.06]], "O_at_the_top": {"height_A": 5.1, "neighbours_A": {"Si": [1.7, 1.87, 1.89]}, "next_atom_beyond_those_A": 3.11, "Voronoi_volume_A3": 15.0, "Bader_charge_e": -1.84, "moment_muB": 0.0}, "levels": {"r²SCAN": {"highest_filled": {"eV": 0.21, "share_near_the_defect": 0.61}, "lowest_empty": {"eV": 0.87, "share_near_the_defect": 0.3}}, "HSE06": {"highest_filled": {"eV": 0.34, "share_near_the_defect": 0.58}, "lowest_empty": {"eV": 1.21, "share_near_the_defect": 0.31}}}, "top_over_its_two_ends_eV": {"r²SCAN": [2.28, 2.28]}, "top_over_the_lowest_form_eV": {"r²SCAN": 2.41}}], "lowest_route_along_[1-10]": {"hops_in_a_repeat": 3, "repeat_A": {"[1-10]": 1.92, "[11-2]": 3.33}, "highest_hop": 3, "migration_barrier_eV": {"r²SCAN": 2.41, "HSE06": 2.58, "DD-PBE0": 2.34, "PBEsol": 1.92}}, "lowest_route_along_[11-2]": {"hops_in_a_repeat": 3, "repeat_A": {"[1-10]": 1.92, "[11-2]": 3.33}, "highest_hop": 3, "migration_barrier_eV": {"r²SCAN": 2.41, "HSE06": 2.58, "DD-PBE0": 2.34, "PBEsol": 1.92}}}], "result": {"along [1-10]": {"migration_barrier_eV": {"r²SCAN": 2.41, "HSE06": 2.58, "DD-PBE0": 2.34, "PBEsol": 1.92}}, "along [11-2]": {"migration_barrier_eV": {"r²SCAN": 2.41, "HSE06": 2.58, "DD-PBE0": 2.34, "PBEsol": 1.92}}, "segregation_energy_eV_negative_if_bound": {"r²SCAN": -0.02, "HSE06": -0.02, "DD-PBE0": -0.02, "PBEsol": 0.01}, "easiest_top_over_the_lowest_state_in_the_perfect_crystal_eV": {"r²SCAN": 2.39, "HSE06": 2.56, "DD-PBE0": 2.32, "PBEsol": 1.93}, "log10_rates": {"about": "The common logarithm of (kT/h) exp(−E/kT), per second, with that migration barrier as E. The prefactor is assumed, and entropies and correlation are left out, so it may be off by a few powers of ten. It's for a defect that is already there.", "at_400_C": {"easiest direction": {"r²SCAN": -4.9, "HSE06": -6.2, "DD-PBE0": -4.4, "PBEsol": -1.2, "spread": 5.0}}, "at_1000_C": {"easiest direction": {"r²SCAN": 3.9, "HSE06": 3.2, "DD-PBE0": 4.2, "PBEsol": 5.8, "spread": 2.6}}}}, "structures": {"of": "O as an interstitial, at the boundary, relaxed in r²SCAN", "cell_A": [[11.549, 0.0, 0.0], [5.7745, 10.0017, 0.0], [0.0, 0.0, 31.4711]], "boundary_at_z_A": 15.74, "symbols": "Si Si Si Si Si Si Si Si Si Si Si Si Si Si Si Si Si Si Si Si Si Si Si Si Si Si Si Si Si Si Si Si Si Si Si Si Si Si Si Si Si Si Si Si Si Si Si Si Si Si Si Si Si Si Si Si Si Si Si Si Si Si Si Si Si Si Si Si Si Si Si Si Si Si Si Si Si Si Si Si Si Si Si Si Si Si Si Si Si Si Si Si Si Si Si Si Si Si Si Si Si Si Si Si Si Si Si Si Si Si Si Si Si Si Si Si Si Si Si Si Si Si Si Si Si Si Si Si Si Si Si Si Si Si Si Si Si Si Si Si Si Si Si Si Si Si Si Si Si Si Si Si Si Si Si Si Si Si Si Si Si Si Si Si Si Si Si Si Si Si Si Si Si Si Si Si Si Si Si Si O", "lowest_form_A": [[3.85, 1.11, 1.19], [1.92, 0.0, 1.98], [1.92, 0.0, 29.49], [3.85, 1.11, 30.28], [5.77, 4.44, 1.19], [3.85, 3.33, 1.98], [3.85, 3.33, 29.49], [5.77, 4.44, 30.28], [7.7, 7.78, 1.19], [5.77, 6.67, 1.98], [5.77, 6.67, 29.49], [7.7, 7.78, 30.28], [7.7, 1.11, 1.19], [5.77, 0.0, 1.98], [5.77, 0.0, 29.49], [7.7, 1.11, 30.28], [9.62, 4.44, 1.19], [7.7, 3.33, 1.98], [7.7, 3.33, 29.49], [9.62, 4.44, 30.28], [11.55, 7.78, 1.19], [9.62, 6.67, 1.98], [9.62, 6.67, 29.49], [11.55, 7.78, 30.28], [11.55, 1.11, 1.19], [9.62, 0.0, 1.98], [9.62, 0.0, 29.49], [11.55, 1.11, 30.28], [13.47, 4.44, 1.19], [11.55, 3.33, 1.98], [11.55, 3.33, 29.49], [13.47, 4.44, 30.28], [15.4, 7.78, 1.19], [13.47, 6.67, 1.98], [13.47, 6.67, 29.49], [15.4, 7.78, 30.28], [1.92, -0.0, 4.33], [1.92, 2.22, 5.11], [1.92, 2.22, 7.46], [3.85, 1.1, 8.23], [3.86, 1.1, 10.58], [1.92, -0.04, 11.3], [1.92, -0.06, 13.63], [1.92, 2.22, 14.13], [1.92, 2.22, 17.34], [1.92, -0.06, 17.84], [1.92, -0.04, 20.17], [3.86, 1.1, 20.89], [3.85, 1.1, 23.24], [1.92, 2.22, 24.01], [1.92, 2.22, 26.36], [1.92, -0.0, 27.14], [3.85, 3.33, 4.33], [3.85, 5.56, 5.11], [3.85, 5.56, 7.46], [5.79, 4.45, 8.21], [5.8, 4.46, 10.56], [3.88, 3.35, 11.28], [3.9, 3.36, 13.61], [3.84, 5.53, 14.54], [3.84, 5.53, 16.93], [3.9, 3.35, 17.86], [3.88, 3.35, 20.18], [5.8, 4.46, 20.92], [5.79, 4.45, 23.26], [3.85, 5.56, 24.01], [3.85, 5.56, 26.37], [3.85, 3.33, 27.14], [5.77, 6.67, 4.32], [5.77, 8.89, 5.11], [5.77, 8.88, 7.46], [7.7, 7.76, 8.22], [7.7, 7.75, 10.56], [5.77, 6.66, 11.39], [5.76, 6.66, 13.76], [5.78, 8.89, 14.54], [5.78, 8.89, 16.93], [5.76, 6.66, 17.71], [5.77, 6.66, 20.08], [7.7, 7.74, 20.91], [7.7, 7.76, 23.25], [5.77, 8.88, 24.01], [5.77, 8.89, 26.37], [5.77, 6.67, 27.15], [5.77, -0.0, 4.33], [5.78, 2.22, 5.11], [5.78, 2.22, 7.46], [7.7, 1.11, 8.25], [7.7, 1.11, 10.61], [5.77, -0.0, 11.4], [5.77, -0.0, 13.76], [5.75, 2.22, 14.54], [5.75, 2.22, 16.93], [5.77, -0.01, 17.71], [5.77, -0.01, 20.07], [7.7, 1.1, 20.86], [7.7, 1.11, 23.22], [5.78, 2.22, 24.01], [5.78, 2.22, 26.37], [5.77, -0.0, 27.14], [7.7, 3.33, 4.32], [7.7, 5.56, 5.08], [7.7, 5.56, 7.41], [9.61, 4.45, 8.22], [9.59, 4.46, 10.56], [7.7, 3.33, 11.39], [7.69, 3.32, 13.76], [7.69, 5.55, 14.55], [7.69, 5.55, 16.92], [7.69, 3.32, 17.71], [7.7, 3.33, 20.08], [9.59, 4.46, 20.91], [9.61, 4.45, 23.26], [7.7, 5.55, 24.06], [7.7, 5.56, 26.4], [7.7, 3.33, 27.15], [9.63, 6.67, 4.32], [9.62, 8.89, 5.11], [9.62, 8.88, 7.46], [11.55, 7.78, 8.25], [11.54, 7.78, 10.61], [9.62, 6.66, 11.39], [9.62, 6.66, 13.76], [9.61, 8.89, 14.54], [9.61, 8.89, 16.93], [9.62, 6.66, 17.71], [9.62, 6.66, 20.08], [11.54, 7.77, 20.86], [11.55, 7.78, 23.22], [9.62, 8.88, 24.01], [9.62, 8.89, 26.37], [9.63, 6.67, 27.15], [9.62, -0.0, 4.33], [9.62, 2.22, 5.11], [9.62, 2.22, 7.46], [11.54, 1.11, 8.23], [11.54, 1.1, 10.58], [9.62, -0.0, 11.4], [9.62, -0.01, 13.76], [9.63, 2.22, 14.54], [9.63, 2.22, 16.93], [9.62, -0.01, 17.71], [9.62, -0.01, 20.07], [11.54, 1.1, 20.89], [11.54, 1.1, 23.24], [9.62, 2.22, 24.01], [9.62, 2.22, 26.37], [9.62, -0.0, 27.14], [11.55, 3.33, 4.33], [11.55, 5.56, 5.11], [11.54, 5.56, 7.46], [13.47, 4.45, 8.23], [13.47, 4.45, 10.58], [11.51, 3.35, 11.29], [11.49, 3.35, 13.62], [11.54, 5.53, 14.54], [11.54, 5.53, 16.93], [11.49, 3.35, 17.85], [11.51, 3.35, 20.18], [13.47, 4.45, 20.89], [13.47, 4.45, 23.24], [11.54, 5.56, 24.02], [11.55, 5.56, 26.37], [11.55, 3.33, 27.14], [13.47, 6.67, 4.33], [13.47, 8.89, 5.11], [13.47, 8.89, 7.47], [15.4, 7.78, 8.25], [15.39, 7.78, 10.61], [13.47, 6.66, 11.4], [13.47, 6.66, 13.76], [13.47, 8.88, 14.55], [13.47, 8.88, 16.92], [13.47, 6.66, 17.71], [13.47, 6.66, 20.07], [15.39, 7.77, 20.86], [15.4, 7.78, 23.22], [13.47, 8.89, 24.0], [13.47, 8.89, 26.36], [13.47, 6.67, 27.14], [1.95, 2.27, 15.74]], "top_of_the_easiest_route_A": [[3.85, 1.11, 1.19], [1.92, 0.0, 1.98], [1.92, 0.0, 29.49], [3.85, 1.11, 30.28], [5.77, 4.44, 1.19], [3.85, 3.33, 1.98], [3.85, 3.33, 29.49], [5.77, 4.44, 30.28], [7.7, 7.78, 1.19], [5.77, 6.67, 1.98], [5.77, 6.67, 29.49], [7.7, 7.78, 30.28], [7.7, 1.11, 1.19], [5.77, 0.0, 1.98], [5.77, 0.0, 29.49], [7.7, 1.11, 30.28], [9.62, 4.44, 1.19], [7.7, 3.33, 1.98], [7.7, 3.33, 29.49], [9.62, 4.44, 30.28], [11.55, 7.78, 1.19], [9.62, 6.67, 1.98], [9.62, 6.67, 29.49], [11.55, 7.78, 30.28], [11.55, 1.11, 1.19], [9.62, 0.0, 1.98], [9.62, 0.0, 29.49], [11.55, 1.11, 30.28], [13.47, 4.44, 1.19], [11.55, 3.33, 1.98], [11.55, 3.33, 29.49], [13.47, 4.44, 30.28], [15.4, 7.78, 1.19], [13.47, 6.67, 1.98], [13.47, 6.67, 29.49], [15.4, 7.78, 30.28], [1.93, -0.0, 4.32], [1.92, 2.21, 5.11], [1.92, 2.2, 7.46], [3.85, 1.11, 8.26], [3.82, 1.12, 10.62], [1.9, 0.02, 11.41], [1.91, 0.01, 13.76], [1.92, 2.23, 14.56], [1.92, 2.23, 16.93], [1.91, 0.01, 17.72], [1.92, 0.0, 20.08], [3.84, 1.12, 20.86], [3.84, 1.12, 23.22], [1.92, 2.23, 24.0], [1.92, 2.22, 26.36], [1.92, 0.0, 27.14], [3.85, 3.33, 4.33], [3.86, 5.55, 5.11], [3.85, 5.55, 7.46], [5.78, 4.44, 8.26], [5.81, 4.42, 10.63], [3.88, 3.31, 11.41], [3.84, 3.33, 13.76], [3.86, 5.55, 14.56], [3.84, 5.56, 16.93], [3.84, 3.34, 17.72], [3.84, 3.34, 20.08], [5.77, 4.45, 20.86], [5.77, 4.45, 23.21], [3.84, 5.56, 24.0], [3.85, 5.56, 26.36], [3.85, 3.34, 27.14], [5.78, 6.67, 4.33], [5.78, 8.89, 5.1], [5.8, 8.91, 7.46], [7.7, 7.78, 8.26], [7.69, 7.8, 10.62], [5.81, 6.65, 11.41], [5.77, 6.68, 13.76], [5.77, 8.9, 14.56], [5.76, 8.89, 16.93], [5.76, 6.67, 17.72], [5.77, 6.67, 20.08], [7.69, 7.78, 20.86], [7.69, 7.78, 23.22], [5.77, 8.89, 24.0], [5.77, 8.89, 26.36], [5.77, 6.67, 27.14], [5.78, -0.0, 4.33], [5.78, 2.22, 5.12], [5.78, 2.22, 7.48], [7.7, 1.11, 8.26], [7.7, 1.08, 10.62], [5.74, 0.04, 11.41], [5.76, 0.0, 13.77], [5.77, 2.23, 14.56], [5.77, 2.23, 16.93], [5.76, 0.01, 17.74], [5.76, 0.01, 20.09], [7.69, 1.12, 20.86], [7.69, 1.11, 23.22], [5.77, 2.22, 24.0], [5.77, 2.22, 26.36], [5.77, 0.0, 27.14], [7.7, 3.33, 4.33], [7.7, 5.56, 5.12], [7.7, 5.56, 7.48], [9.62, 4.44, 8.26], [9.65, 4.45, 10.62], [7.73, 3.31, 11.4], [7.7, 3.33, 13.76], [7.69, 5.55, 14.56], [7.69, 5.56, 16.93], [7.7, 3.33, 17.72], [7.7, 3.34, 20.07], [9.62, 4.45, 20.86], [9.62, 4.45, 23.22], [7.69, 5.56, 24.0], [7.7, 5.56, 26.36], [7.7, 3.34, 27.14], [9.62, 6.67, 4.33], [9.63, 8.89, 5.12], [9.63, 8.89, 7.48], [11.56, 7.77, 8.25], [11.43, 7.84, 10.6], [9.58, 6.67, 11.42], [9.61, 6.68, 13.77], [9.61, 8.9, 14.56], [9.61, 8.9, 16.94], [9.6, 6.68, 17.73], [9.61, 6.67, 20.08], [11.54, 7.78, 20.86], [11.54, 7.78, 23.22], [9.62, 8.89, 24.0], [9.62, 8.89, 26.36], [9.62, 6.67, 27.14], [9.63, 0.0, 4.33], [9.62, 2.22, 5.12], [9.62, 2.22, 7.48], [11.55, 1.11, 8.27], [11.52, 1.12, 10.63], [9.59, -0.09, 11.39], [9.61, -0.02, 13.75], [9.63, 2.22, 14.53], [9.62, 2.22, 16.92], [9.62, 0.01, 17.73], [9.62, 0.01, 20.08], [11.54, 1.11, 20.87], [11.54, 1.11, 23.22], [9.62, 2.22, 24.0], [9.62, 2.22, 26.36], [9.62, 0.0, 27.14], [11.55, 3.33, 4.33], [11.55, 5.56, 5.12], [11.55, 5.54, 7.47], [13.48, 4.42, 8.21], [13.58, 4.45, 10.55], [11.6, 3.4, 11.39], [11.56, 3.35, 13.75], [11.51, 5.55, 14.6], [11.52, 5.56, 16.96], [11.54, 3.33, 17.73], [11.54, 3.33, 20.08], [13.47, 4.45, 20.86], [13.47, 4.45, 23.22], [11.54, 5.56, 24.0], [11.55, 5.56, 26.36], [11.55, 3.34, 27.14], [13.48, 6.66, 4.33], [13.48, 8.89, 5.12], [13.48, 8.9, 7.47], [15.43, 7.79, 8.21], [15.46, 7.68, 10.54], [13.2, 6.85, 11.64], [13.44, 6.68, 13.9], [13.46, 8.93, 14.6], [13.46, 8.91, 16.97], [13.46, 6.68, 17.73], [13.47, 6.67, 20.08], [15.39, 7.78, 20.86], [15.39, 7.78, 23.22], [13.47, 8.89, 24.0], [13.47, 8.89, 26.36], [13.47, 6.67, 27.14], [14.39, 6.15, 10.64]]}, "run_times": ["search for forms and paths on the learned potential PET-MAD, 2 runs (181 to 217 atoms): 46 to 1,265 s each on 16 vCPUs (AMD EPYC).", "r²SCAN relaxations of forms, paths and saddles in the DFT code, 13 runs (181 atoms): 21 to 294 s each on one H100.", "search for forms and paths on the learned potential PET-MAD, 18 runs (181 to 217 atoms): 2 to 3,444 s each on 8 vCPUs (AMD EPYC, Intel Xeon).", "r²SCAN single point, with a search for lower electronic states, in the DFT code, 7 runs (181 to 217 atoms): 19 to 87 s each on one H100.", "HSE06 stresses of the perfect crystal, for its lattice, in the DFT code (2 atoms): 7 s on 16 vCPUs (AMD EPYC).", "HSE06 single point, with a search for lower electronic states, in the DFT code, 4 runs (181 to 217 atoms): 39 to 63 s each on one H100.", "r²SCAN electronic permittivity of the perfect crystal (2 atoms): 3 s on 16 vCPUs (AMD EPYC).", "DD-PBE0 stresses of the perfect crystal, for its lattice, in the DFT code (2 atoms): 12 s on 16 vCPUs (AMD EPYC).", "DD-PBE0 single point, with a search for lower electronic states, in the DFT code, 4 runs (181 to 217 atoms): 45 to 271 s each on one H100.", "PBEsol stresses of the perfect crystal, for its lattice, in the DFT code (2 atoms): 3 s on 16 vCPUs (AMD EPYC).", "PBEsol single point, with a search for lower electronic states, in the DFT code, 5 runs (181 to 217 atoms): 14 to 15 s each on one H100.", "r²SCAN single point, with a search for lower electronic states, in the DFT code (180 atoms): 550 s on 16 vCPUs (AMD EPYC 9755).", "HSE06 single point, with a search for lower electronic states, in the DFT code (180 atoms): 1,817 s on 32 vCPUs (AMD EPYC 9755).", "DD-PBE0 single point, with a search for lower electronic states, in the DFT code (180 atoms): 2,074 s on 32 vCPUs (AMD EPYC 9755).", "PBEsol single point, with a search for lower electronic states, in the DFT code (180 atoms): 326 s on 16 vCPUs (AMD EPYC 9755).", "r²SCAN band edges of the perfect crystal (2 atoms): 3 s on 16 vCPUs (AMD EPYC).", "HSE06 band edges of the perfect crystal (2 atoms): 4 s on 16 vCPUs (AMD EPYC).", "DD-PBE0 band edges of the perfect crystal (2 atoms): 6 s on 16 vCPUs (AMD EPYC).", "PBEsol band edges of the perfect crystal (2 atoms): 3 s on 16 vCPUs (AMD EPYC).", "r²SCAN relaxations of forms, paths and saddles in the DFT code, 6 runs (217 atoms): 401 to 16,465 s each on 16 vCPUs (AMD EPYC 9755, Intel Xeon 6975P-C, Intel Xeon Platinum 8488C).", "r²SCAN relaxations of forms, paths and saddles in the DFT code (217 atoms): 8,094 s on 32 vCPUs (AMD EPYC 9755).", "r²SCAN single point, with a search for lower electronic states, in the DFT code (216 atoms): 17 s on one H200.", "HSE06 single point, with a search for lower electronic states, in the DFT code (216 atoms): 42 s on one H200.", "DD-PBE0 single point, with a search for lower electronic states, in the DFT code (216 atoms): 54 s on one H200."]}